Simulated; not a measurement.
{"formula": "Mg(OH)F", "space_group": "Pnma", "property": "lattice thermal conductivity", "of": {"temperature_K": 600}, "method": {"name": "the phonons' Boltzmann equation with three-phonon, four-phonon and isotope scattering, and wave-like tunnelling between branches, on forces from r²SCAN", "program": "The DFT code, phono3py 4.13 and FourPhonon 1.3, with our own scripts for the force constants", "known_error": "In our tests near 300 K, some in PBEsol, crystals that were too anharmonic for this method or had imaginary modes came out at 0.3 to 4 times the measured value."}, "notes": ["Wavevectors q are in the reciprocal axes of the conventional cell.", "The remaining notes are on the crystal's structure and ground state.", "The gap in r²SCAN is typically 20 to 30% too narrow, by our tests."], "caution": "Some of these results are doubtful; see the notes after them.", "structure": {"cell": {"a": 10.104, "b": 3.083, "c": 4.614}, "sites": [["Mg", "4c", 0.1321, 0.25, 0.0072], ["O", "4c", 0.4528, 0.25, 0.2823], ["H", "4c", 0.4349, 0.25, 0.0777], ["F", "4c", 0.2923, 0.25, 0.7474]], "relaxed_in": "r²SCAN", "starting_structure": "a measured one from the Crystallography Open Database"}, "values": {"conductivity_W_per_m_K": null}, "ground_state": {"method": "r²SCAN", "program": "dft", "energy_above_hull_meV_per_atom": 0, "magnetic_order": "none"}, "notes_on_the_results": {"notes": ["The conductivity isn't settled, since the calculation gives its phonons a mean width of 22.7% of their frequencies, counting none as over 100%, which is too wide for the method, whose limit is 8%. That width may be the method's error, since the crystal has stiff bonds, with phonons up to 3824 cm⁻¹, and where such bonds swing, as in a molecular ion, this method can overstate four-phonon scattering. Without four-phonon scattering, whose calculated rates are unsure once they are so high, the mean width would be 3.2%. The fitted force constants give no imaginary phonon.", "The solution itself came to 4.34 W/(m K), as a mean over directions. That and the figures below may be far off, and count as no values. In our tests, crystals that were too anharmonic mostly came out at 0.4 to 0.9 times their measured conductivities, but CuI at 4 times. The force constants were fitted to the forces in 86 randomly displaced supercells, with Born charges found by perturbation theory with r²SCAN.", "By direction, the solution came to 3.83 W/(m K) along a, 5.50 along b and 3.68 along c.", "The heat capacity is 3.86 MJ/(m³ K). In displacements as large as classical thermal motion's, the cubic forces are 27% of the harmonic ones. The strongest bonds set that figure, which says little of a loosely held atom. Over all the modes, most of which carry little heat, the phonons' widths are on average 22.7% of their frequencies, and would be 3.2% without four-phonon scattering. Four-phonon collisions make 35% of the scattering of those that carry the heat.", "Half of the heat is carried by phonons below 109 cm⁻¹, and nine tenths below 264, in a spectrum that reaches 3824 and whose widest gap runs from 908 to 3785. Half is carried by free paths of over 7.4 nm, in modes that hold 1.3% of the heat capacity. Half is carried by phonons that are faster than 3.8 km/s, and half by those that live longer than 1.7 ps. These medians follow whichever modes still carry the heat, so more scattering can raise them.", "By frequency, in steps of 50 cm⁻¹ from zero, the shares of the heat are 17, 28, 25, 13, 5, 5 and 3%, with 3% above 350. By branch, counted from the lowest at each wavevector, the first 6 carry 21, 21, 18, 10, 8 and 3%, and the other 42 together 19%.", "These are the 8 modes with the largest shares of the heat on this mesh of 585 wavevectors, each with its number of equivalent wavevectors, its frequency, speed and lifetime, and their joint share: branch 3 at q = (0, 0, 1/9), ×2, 49 cm⁻¹, 5.9 km/s, 13 ps, 2.9%; branch 3 at q = (1/5, 0, 0), ×2, 50 cm⁻¹, 7.6 km/s, 7.8 ps, 2.1%; branch 1 at q = (1/5, 0, 1/9), ×4, 40 cm⁻¹, 3.8 km/s, 14 ps, 2.0%; branch 1 at q = (1/5, 1/13, 1/9), ×8, 52 cm⁻¹, 3.8 km/s, 7.7 ps, 2.0%; branch 2 at q = (1/5, 0, 0), ×2, 30 cm⁻¹, 4.5 km/s, 20 ps, 1.9%; branch 3 at q = (0, 1/13, 1/9), ×4, 78 cm⁻¹, 7.1 km/s, 3.3 ps, 1.7%; branch 1 at q = (0, 1/13, 1/9), ×4, 49 cm⁻¹, 4.2 km/s, 9.0 ps, 1.6%; branch 2 at q = (1/5, 0, 1/9), ×4, 41 cm⁻¹, 4.0 km/s, 9.8 ps, 1.5%. The modes nearest Γ also stand for the longer waves that the mesh misses, so their shares, and those of the lowest frequencies, depend on the mesh. The four-phonon rates are sampled at random, so the lifetime and share of a mode that is scattered mostly that way can be far off.", "It would be 60% higher without four-phonon scattering, the same with one isotope of each element, and the same by relaxation times, which treat every collision as resisting the flow. Tunnelling between modes gives 27% of it, or 1.2 W/(m K), which is left out of the shares of the heat above. Our own correction for the longest sound waves, which phono3py's mesh samples poorly, gives 8% of the conductivity. In grains of 100 nm, whose walls scatter every phonon, it is 3.90 W/(m K), or 90% as much. That includes 1.2 W/(m K) of tunnelling, which was calculated again with the walls' scattering added to the modes' widths. Of the heat in those grains, tunnelling aside, half is carried below 119 cm⁻¹ and nine tenths below 275, and the lowest three branches carry 55%. With tunnelling, the conductivity within such a grain is 3.39 W/(m K) along a, 5.08 along b and 3.24 along c. Tunnelling isn't calculated again for the mean values without four-phonon scattering and with one isotope of each element, but is held at 1.2 W/(m K).", "By the fitted force constants, the lowest optical mode at Γ is 88 cm⁻¹, moving the atoms mostly along c, with 63% of its kinetic energy on F, 24% on Mg and 11% on O; and the lowest mode of the waves that double the cell, at q = (1/2, 0, 0), is 63 cm⁻¹, moving the atoms mostly along c, with 40% of its kinetic energy on F, 37% on Mg and 21% on O. A mode can be low because its atoms are heavy, so these shares needn't show which atom is held most loosely.", "At 600 K its phonons are strongly damped. Heat then also shifts their frequencies, which is left out, and can change the value by a third or more. The widths and the four-phonon share may be too high, and the conductivity too low, since the crystal has stiff bonds, with phonons up to 3824 cm⁻¹, and where such bonds swing, as in a molecular ion, this method can overstate four-phonon scattering. Hydrogen's zero-point motion is large, and its effect on the force constants is left out. In our test, r²SCAN gave LiH 1.5 times its measured conductivity, and NaH 3 times a pressed pellet's.", "A separate calculation of its harmonic spectrum, by frozen waves, found no imaginary mode at its own wavevectors."]}, "run_times": {"this_property": ["Drawing of randomly displaced supercells: 2 s on 4 vCPUs (AMD EPYC).", "r²SCAN single point, 68 runs: from 5 s (80 atoms, 6 k-points) to 11 s (80 atoms, 2×2×2 k-mesh) on 16 vCPUs (AMD EPYC), summing to 9.3 min.", "r²SCAN single point, 22 runs: from 12 s (48 atoms, 8 k-points) to 16 s (48 atoms, 12 k-points) on 4 vCPUs (AMD EPYC), summing to 5.4 min.", "r²SCAN DFPT permittivity and Born charges with their ground state (16 atoms, 64 k-points, further k-points of its own for the field's response): 9 s on 16 vCPUs (AMD EPYC).", "phono3py and FourPhonon, phonon Boltzmann transport with three-phonon scattering and randomly sampled four-phonon processes, after a fit of force constants to given forces (16 atoms, 585 three-phonon q-points): 4.8 min on 16 vCPUs (AMD EPYC).", "Together these used 4.1 vCPU-hours."]}}